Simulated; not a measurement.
{"formula": "LiZn2F5", "space_group": "Cmcm", "property": "Bader charges", "method": {"name": "r²SCAN, with Bader's analysis of the density", "program": "our DFT code", "known_error": "In our tests on over 100 crystals, our DFT code's and VASP's mean charges of an element differed by 0.01 e in the median, and by about 0.3 e at most, in perchlorates, where our DFT code's match a calculation with all the electrons."}, "notes": ["A Bader charge is not an oxidation state: in a salt it's usually smaller, and in an alloy it also counts how the atoms share the space.", "Our own script averages the atoms' charges, and gives any maximum of the density on a bond between two like atoms of a non-metal or metalloid to those atoms.", "The remaining notes are on the crystal's structure and ground state.", "The gap of a halide in r²SCAN is typically 25 to 35% too narrow, by our tests."], "values": {"mean_charges_e": {"Li": 0.92, "Zn": 1.52, "F": -0.79}, "mean_basin_volumes_Å3": {"Li": 3.1, "Zn": 8.9, "F": 14.7}}, "structure": {"cell": {"a": 3.896, "b": 9.962, "c": 9.979}, "sites": [["Li", "4c", 0, 0.1848, 0.25], ["Zn", "8f", 0, 0.1373, 0.5681], ["F", "4c", 0, 0.7708, 0.25], ["F", "8f", 0, 0.0534, 0.1163], ["F", "8f", 0, 0.3137, 0.064]], "relaxed_in": "r²SCAN", "starting_structure": "a calculated one from the Alexandria database"}, "ground_state": {"method": "r²SCAN", "program": "our DFT code", "energy_above_hull_meV_per_atom": 39, "magnetic_order": "none"}, "notes_on_the_results": {"notes": ["The basins leave out 2% of the cell, where the density is under 0.001 electrons per bohr³."]}, "run_times": {"this_property": ["Our DFT code, r²SCAN single point with Bader charges (16 atoms, 192 k-points): 29 s on 4 vCPUs (Intel Xeon)."]}}